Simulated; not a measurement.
{"formula": "Fr2Ni3Se4", "space_group": "Fmmm", "property": "refractive index and optical absorption", "method": {"name": "r²SCAN+rVV10 by independent particles, moved to HSE06's gap, without excitons, local fields, phonons or spin–orbit coupling", "program": "dft"}, "notes": ["The onsets share the error of HSE06's gap. In our tests on eight compounds of Cr, Fe, Co or Ni without moments, HSE06's gap was always wider than the measured one, by 0.5 to 2.3 eV, about as much as it lay above plain r²SCAN's.", "Coordinates of k are in the reciprocal axes of the conventional cell.", "The remaining notes are on the crystal's structure and ground state.", "Nearly all the compounds of Fr from which the hull is built are copies of like elements' compounds, so a missing competing phase is likelier than usual."], "caution": "Some of these results are doubtful; see the notes after them.", "values": {"refractive_index_at_long_wavelengths": 2.52, "electronic_permittivity": 6.35, "refractive_index_at_589_nm": 2.84, "refractive_index_at_589_nm_by_polarisation": {"along a": 2.9, "along b": 2.9, "along c": 2.71}, "birefringence_at_long_wavelengths": 0.178, "birefringence_at_589_nm": 0.195, "abbe_number": null, "onset_of_direct_absorption_at_1_per_μm_eV": 2.45, "onset_above_band_gap_eV": 0.49, "onset_of_direct_absorption_at_10_per_μm_eV": 2.7, "direct_absorption_at_589_nm_per_μm": 0, "efficiency_of_an_ideal_solar_cell_0.5_μm_thick_by_direct_absorption_percent": 10.6}, "structure": {"cell": {"a": 6.196, "b": 10.572, "c": 14.85}, "sites": [["Fr", "8i", 0, 0, 0.339], ["Ni", "4a", 0, 0, 0], ["Ni", "8e", 0.25, 0.25, 0], ["Se", "16m", 0, 0.1675, 0.1014]], "relaxed_in": "r²SCAN+rVV10", "starting_structure": "a guess, made by putting other elements into another crystal's structure, with its cell estimated from like compounds, by learned potentials and a fit to DFT's volumes"}, "ground_state": {"method": "r²SCAN+rVV10", "program": "dft", "energy_above_hull_meV_per_atom": 0, "magnetic_order": "none"}, "notes_on_the_results": {"notes": ["The shift to HSE06's gap, of 1.30 eV, is probably set by d or f levels. It would then be false for the other transitions, and this spectrum far from the real one.", "Every transition is moved up by 1.30 eV, which makes the least direct gap 2.37 eV, as in HSE06. The band gap in HSE06 is 1.96 eV, and without phonons nothing is absorbed between the two.", "The transition across r²SCAN+rVV10's least direct gap, at a point near k = (0.2, 0.68, 1), is forbidden or nearly so: its Kane energy 2|p|²/m is under 0.01 eV. No transition at that point up to 3.0 eV higher has a mean Kane energy of 1 eV.", "Some polarisation reaches 1 per μm at 2.40 eV, and at 2.96 eV all of them do, a spread of 0.56 eV. By axis, it is first reached at 2.96 eV along a, 2.75 eV along b and 2.40 eV along c.", "Up to 9 eV, the mean ε₂, smoothed by 0.1 eV, has peaks of 10 at 3.2 eV, 7.3 at 5.4 eV, 6.1 at 6.1 eV and 6.1 at 7.4 eV.", "The mean index rises by 0.4846 from 656 to 486 nm, for an Abbe number of 3.8, which doesn't count, since the crystal absorbs at or near those wavelengths.", "Sunlight (AM1.5G) offers 15.6 mA/cm² above the band gap of 1.96 eV, of which a film 500 nm thick on a mirror, with no reflection at its front, absorbs 7.0 by direct transitions. With only the radiative loss of a perfect absorber with that gap, a film's efficiency would be 10.6%. With so indirect a gap a real film also absorbs with a phonon's help, as silicon does, and could be far more efficient. That is as uncertain as the absorption near the edge.", "The shift exceeds the gap that it corrects, so the strength of the absorption near the edge is uncertain.", "The remaining notes are on the crystal's structure and ground state.", "At its size, the gap in r²SCAN+rVV10 is typically 20 to 40% too narrow, by our tests, and can be under half the real one."], "on_the_method": {"known_error": "In our test on pyrite, in which so large a shift was set by d levels, this method put the edge of absorption over 1 eV too high."}}, "run_times": {"this_property": ["HSE06 single point with band energies (9 atoms, 63 k-points, bands at 9 k-points): 15 s on 32 vCPUs (AMD EPYC).", "r²SCAN+rVV10 single point with independent-particle optics, 2 runs (9 atoms, 135 k-points): 33 s (1 k-point for the optics, 30 empty bands) and 4.8 min (59 empty bands, k·p interpolation between the k-points) on 4 vCPUs (AMD EPYC).", "Together these used 29 vCPU-minutes."]}}